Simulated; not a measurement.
{"formula": "TiMnPtGa", "space_group": "F-43m", "property": "plasma frequency and Fermi velocity", "method": {"name": "r²SCAN", "program": "The DFT code and BoltzTraP2 26.3.1", "known_error": "In our tests on 28 metals, its plasma frequencies missed the measured ones by 13% in the median and were mostly too high, most of all in the magnets Fe and FeSn, at 1.7 and 2.6 times the measured."}, "notes": ["BoltzTraP2 interpolated the bands from 1056 irreducible k-points. The sums over the Fermi surface are at 300 K, without spin–orbit coupling. The plasma frequency is Drude's, unscreened. All electrons are taken to have one mean free path λ, which isn't calculated. Correlations that make electrons heavier are left out.", "These are the figures of the magnetic order that is given, and can change much with that order.", "The remaining notes are on the crystal's structure and ground state.", "r²SCAN can give a metal moments that are too large, or that the real one lacks, and can choose the wrong order."], "caution": "The crystal's structure or ground state is in some doubt; see the notes after the results.", "structure": {"cell": {"a": 6.173}, "sites": [["Ti", "4a", 0, 0, 0], ["Mn", "4c", 0.25, 0.25, 0.25], ["Pt", "4d", 0.75, 0.75, 0.75], ["Ga", "4b", 0.5, 0.5, 0.5]], "relaxed_in": "r²SCAN", "starting_structure": "a calculated one from the Open Quantum Materials Database"}, "values": {"plasma_frequency_eV": 2.08, "rms_fermi_velocity_1e5_m_per_s": 1.94, "resistivity_times_mean_free_path_1e-16_ohm_m2": 23.8}, "ground_state": {"method": "r²SCAN", "program": "dft", "energy_above_hull_meV_per_atom": 120, "magnetic_order": "antiferromagnetic"}, "notes_on_the_results": {"notes": ["On their own k-mesh, these sums have 0.65 states per eV and atom at the Fermi level.", "The remaining notes are on the crystal's structure and ground state.", "In its magnetic order, a distortion strains the crystal by up to 2.7%, which is averaged out in the structure that is given."]}, "run_times": {"this_property": ["r²SCAN single point with band energies, 8 runs (8 atoms, 720 k-points, spin-polarised): from 18 s (bands at 75 k-points) to 37 s (bands at 320 k-points) on 16 vCPUs (AMD EPYC), summing to 4.0 min.", "BoltzTraP2, band interpolation and Boltzmann transport, 4 runs (8 atoms, 12 bands): from 4 s (75 irreducible k-points) to 12 s (1,056 irreducible k-points) on 4 vCPUs (AMD EPYC), summing to 26 s.", "Together these used 65 vCPU-minutes."]}}